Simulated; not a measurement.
{"formula": "GdTaO4", "space_group": "P2/c", "property": "pair of antisites", "of": {"defect": "Gd and Ta on each other's sites", "charge": 0}, "method": {"name": "r²SCAN supercell, relaxed in a fixed cell", "program": "dft", "known_error": "It wasn't checked against measurement; in seven tests a larger cell changed it by up to 0.34 eV, and may change it by more where the two atoms aren't neighbours or leave their sites."}, "notes": ["Two nearby atoms of unlike elements, from among Gd and Ta, were exchanged in an antiferromagnetic supercell of 96 atoms that repeats every 11.0 Å, and all atoms were relaxed in the fixed cell.", "Only the neutral defect was calculated, though in a crystal with a gap a charged one may cost less.", "The values leave out spin–orbit coupling.", "The remaining notes are on the crystal's structure and ground state.", "In a wide-gap oxide of Ti, V, Nb, Ta, Mo or W, the gap in r²SCAN is typically 0 to 15% below the measured edge of absorption, by our tests.", "r²SCAN can choose the wrong magnetic order, or give one to a crystal that really has none."], "values": {"energy_to_exchange_two_nearby_atoms_eV": 2.87}, "structure": {"cell": {"a": 5.167, "b": 5.515, "c": 5.356, "beta": 96.67}, "sites": [["Gd", "2e", 0, 0.2342, 0.25], ["Ta", "2f", 0.5, 0.6913, 0.25], ["O", "4g", 0.2535, 0.0877, 0.604], ["O", "4g", 0.2713, 0.437, 0.9921]], "relaxed_in": "r²SCAN", "starting_structure": "a calculated one from the Materials Project"}, "ground_state": {"method": "r²SCAN", "program": "dft", "energy_above_hull_meV_per_atom": 0, "magnetic_order": "antiferromagnetic"}, "notes_on_the_results": {"notes": ["The cheapest pair is Gd–Ta (3.52 Å), whose exchange takes 2.87 eV.", "The mean distance to the atoms that were nearest to each site goes from 2.41 to 2.21 Å with Ta on Gd's site (8 O, which end at 1.85 to 2.79 Å) and from 1.93 to 2.20 Å with Gd on Ta's site (4 O). The distances that shorten by 0.4 Å or more, to under 3.6 Å, are 1 O–Ta from 2.32 to 1.85 Å, 1 O–O from 2.89 to 2.48 Å, 2 O–O from 3.32 to 2.86 Å, 1 O–O from 3.81 to 3.11 Å and 1 O–O from 3.81 to 3.40 Å.", "The exchanged atoms' moments: Gd +6.8 μB, against +6.9 on its own site. Each is counted in a sphere whose size follows the atom's shortest bond, so part of a change can come from that. The crystal's gap in r²SCAN is 4.51 eV, and the swap leaves 1.0 electrons in it, about 0.3 eV above the valence band, and 2.0 empty states in it, about 4.1 eV above the valence band. Further filled levels lie up to about 0.3 eV above the valence band.", "A learned potential (PET-OMat) gave DFT its first guesses, and found no other low minimum by pushing the atoms around this pair, leaving aside any in which it goes back. Also relaxed: Gd–Ta (3.95 Å), 0.29 eV higher; Gd–Ta (3.61 Å), 0.63 eV higher."]}, "run_times": {"this_property": ["The learned potential PET-OMat, relaxations of a supercell with an antisite pair (96 atoms, 3 defect positions): 78 s on 16 vCPUs (Intel Xeon).", "r²SCAN relaxation in a fixed cell, 4 runs (96 atoms, 9 k-points, spin-polarised): from 2.2 min (5 steps) to 3.8 min (7 steps) on 16 vCPUs (AMD EPYC), summing to 12 min.", "r²SCAN single point, 10 runs (96 atoms, spin-polarised): from 83 s (9 k-points) to 2.4 min (16 k-points) on 16 vCPUs (AMD EPYC), summing to 17 min.", "r²SCAN single point, 2 runs (12 atoms, spin-polarised): 23 s (72 k-points) and 29 s (128 k-points) on 4 vCPUs (AMD EPYC).", "Together these used 8.3 vCPU-hours.", "Its runs, timed or not, include those on the perfect crystal."]}}